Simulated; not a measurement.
{"formula": "Mn2GeI6", "space_group": "P-31m", "property": "one free layer's structure and bands, and the energy to peel it off the crystal", "method": {"name": "r²SCAN+U+rVV10 (U = 1.7 eV on Mn), with HSE06 for the gap that is marked so", "program": "dft", "known_error": "Layers with moments or a Hubbard U are all but untested against measurement, and in our tests of r²SCAN+rVV10 on others its exfoliation energies lay within the wide scatter of measurements for three crystals and 35% under the one measurement for a fourth, the gaps of 11 monolayers were on average a fifth narrower than tunnelling spectra give on a substrate (which itself narrows them), and the ionisation energies of three dichalcogenides were within 0.15 eV of the usual values on a substrate, so that with the narrow gaps their affinities came out 0.4 to 0.6 eV too large, while wide-gap BN's ionisation energy was 1.5 eV too small. Those tests were all without HSE06."}, "notes": ["Here k is in the reciprocal vectors of the layer's cell.", "The layer's gap and levels depend on the Hubbard U, and on the program: in our tests on three such layers, two programs' gaps differed by 0.03 to 0.5 eV.", "The layer's other figures leave out spin–orbit coupling.", "The free layer keeps the order of spins that it has within the crystal, though the crystal as a whole is antiferromagnetic, and no other was tried.", "The shortest contact between the crystal's layers is I–I.", "The layer was relaxed with about 14 Å of vacuum between its images, keeping its symmetry, and wasn't tested for distortions or unstable vibrations. Its cell is converged to about 0.3% by its stress, with any steps made between relaxations in fixed cells.", "The space group and the ground state are the bulk crystal's, as are the sizes of the errors in the later notes, though their warnings about the method hold for the layer too.", "The remaining notes are on the crystal's structure and ground state.", "In our tests on five chlorides and bromides, the gap in r²SCAN with a U was up to 1.5 eV too narrow.", "With spin–orbit coupling a gap in r²SCAN+U+rVV10 is usually too narrow, so it needn't be nearer the real one than the gap without.", "r²SCAN+U+rVV10 can choose the wrong magnetic order, or give one to a crystal that really has none."], "caution": "Some of these results are doubtful; see the notes after them.", "values": {"exfoliation_energy_meV_per_Å2": 13.0, "exfoliation_energy_meV_per_atom": 66, "layer_band_gap_eV": 3.13, "layer_gap_is_direct": false, "layer_least_direct_gap_within_one_spin_eV": 3.39, "layer_valence_top_at": "a point 0.5 of the way from Γ to M", "layer_conduction_bottom_at": "a point near k = (0.38, 0.24)", "layer_band_gap_hse06_eV": 3.59, "layer_band_gap_with_spin_orbit_eV": 3.04, "layer_ionisation_energy_eV": 6.12, "layer_electron_affinity_eV": 2.99, "layer_magnetic_order": "ferromagnetic", "layer_net_moment_μB_per_formula_unit": 10.0, "layer_thickness_between_outermost_nuclei_Å": 3.38, "layer_strain_when_freed_percent": 0.0, "layer_spacing_in_the_crystal_Å": 6.86, "shortest_contact_between_layers_Å": 4.18}, "structure": {"free_layer": {"layer_group_in_its_standard_setting": "p-31m", "cell": {"a": 7.235, "b": 7.235, "gamma": 120.0}, "columns": ["element", "x", "y", "height_Å", "moment_within_its_sphere_μB"], "atoms": [["Mn", 0.3333, 0.6667, 0.0, 4.63], ["Mn", 0.6667, 0.3333, 0.0, 4.63], ["Ge", 0.0, 0.0, 0.0, 0.01], ["I", 0.0, 0.6587, -1.69, 0.04], ["I", 0.3413, 0.3413, -1.69, 0.04], ["I", 0.6587, 0.0, -1.69, 0.04], ["I", 0.0, 0.3413, 1.69, 0.04], ["I", 0.3413, 0.0, 1.69, 0.04], ["I", 0.6587, 0.6587, 1.69, 0.04]], "relaxed_in": "r²SCAN+U+rVV10 (U = 1.7 eV on Mn)"}, "bulk_crystal": {"cell": {"a": 7.235, "c": 6.856}, "sites": [["Mn", "2c", "1/3", "2/3", 0], ["Ge", "1a", 0, 0, 0], ["I", "6k", 0.3408, 0, 0.246]], "relaxed_in": "r²SCAN+U+rVV10 (U = 1.7 eV on Mn)", "starting_structure": "a calculated one from the Alexandria database"}}, "ground_state": {"method": "r²SCAN+U+rVV10", "program": "dft", "energy_above_hull_meV_per_atom": 0, "magnetic_order": "antiferromagnetic"}, "notes_on_the_results": {"notes": ["The edges of the layer's gap belong to opposite spins.", "Where the edges lie is less sure than the gap, since other valleys may come close.", "In HSE06, by the DFT code, at the same positions and without spin–orbit coupling, the layer's gap is 3.59 eV. The crystal's gap in HSE06 is 3.34 eV.", "In the DFT code's r²SCAN+U+rVV10, the layer's gap is 3.04 eV with spin–orbit coupling and 3.13 eV without. The run with the coupling was started with the spins along the layer's normal.", "The remaining notes are on the crystal's structure and ground state.", "The ground state's band edges weren't searched for again with spin–orbit coupling, so its gap with that may be too wide."]}, "run_times": {"this_property": ["r²SCAN+U+rVV10 single point, 5 runs (spin-polarised): from 13 s (9 atoms, 16 k-points, cell with vacuum) to 68 s (18 atoms, 32 k-points) on 4 vCPUs, summing to 2.5 min.", "r²SCAN+U+rVV10 single point, 2 runs (18 atoms, 32 k-points, spin-polarised): 20 to 31 s each on 16 vCPUs (Intel Xeon).", "r²SCAN+U+rVV10 relaxation in a fixed cell (9 atoms, 16 k-points, spin-polarised, cell with vacuum, 3 steps): 10 s on 16 vCPUs (Intel Xeon).", "r²SCAN+U+rVV10 single point with band energies, 7 runs (9 atoms, spin-polarised, cell with vacuum): from 9 s (12 k-points, bands at 17 k-points) to 2.2 min (16 k-points, bands at 44 k-points) on 16 vCPUs, summing to 4.1 min.", "r²SCAN+U+rVV10 single point with band energies, 6 runs (9 atoms, 16 k-points, bands at 6 k-points, spin-polarised, cell with vacuum): 17 to 38 s each on 4 vCPUs, summing to 2.6 min.", "HSE06 single point with band energies (9 atoms, 12 k-points, bands at 4 k-points, spin-polarised, cell with vacuum): 1.9 min on 16 vCPUs (Intel Xeon).", "HSE06 single point with band energies (18 atoms, 18 k-points, bands at 1 k-point, spin-polarised): 24 s on 32 vCPUs (AMD EPYC).", "PBEsol+U single point, 2 runs (spin-polarised): 6 s (9 atoms, 4 k-points, cell with vacuum) and 9 s (18 atoms, 2×2×2 k-mesh) on 4 vCPUs.", "HSE06 single point, 2 runs (spin-polarised): 38 s (18 atoms, 18 k-points) and 40 s (9 atoms, 12 k-points, cell with vacuum) on 16 vCPUs.", "r²SCAN+U+rVV10+SOC single point with band energies (9 atoms, 12 k-points, bands at 17 k-points, cell with vacuum): 52 s on 16 vCPUs (Intel Xeon).", "Together these used 3.0 vCPU-hours."]}}